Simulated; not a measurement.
{"material": "amorphous SiO₂/largely crystalline HfO₂ with an oxide layer of 75% Ge and 25% Pa", "family": "dipole layers between amorphous silica and largely crystalline hafnia", "design": {"dopant": "Pa", "codopant": "Ge", "share": 75}, "added_cations_1e14_per_cm2": {"Ge": 5.44, "Pa": 1.81}, "method": "Learned potentials made this structure. NEP89 quenched the two films, and PET-MAD relaxed them, and then, with every mass set to 25 u, melted the middle of the stack at 5000 K, held it at 3200 K for 4.5 ps, cooled it to 1400 K in 9 ps and then to 100 K, and relaxed it. r²SCAN at 500 eV (PAW, Γ point, dipole correction) then relaxed it for up to 12 steps, towards 0.12 eV/Å. Atoms tagged 0 stayed where the potentials put them, and those tagged 2 moved as one body. The undoped stacks' and crystalline oxides' values were calculated beforehand in the DFT code, with the same PAW files. A threshold shift is the vacuum step of a blank, which is the same stack with a layer of HfO₂, less this stack's.", "check_against_measurements": "This method missed its check: for six elements, differences between mean shifts were 0.32 V off, where 0.25 was allowed and predicting no change gives 0.44. That supports a large change's direction, and not its size. The other quantities are unchecked. No measured shift was compared for Ge. No measured shift was compared for Pa.", "limits": "There is no silicon channel, gate metal or fixed charge, and the layer was put at the interface by hand. The potentials have no explicit long-range electrostatics. PET-MAD's energies favour large dipoles more than r²SCAN's do, so it probably exaggerates differences between layers. The slab's free faces can set its gap. The melt's height is fixed by an assumed volume for each oxide, which the added thickness mostly repeats.", "note": "This is one small glass. Its step scatters from glass to glass by 0.6 to 1.2 V, depending on the layer, so only the mean of many is a prediction. A state's shares are as the DFT code divides it among the atoms, and another division would give other shares.", "zero_of_the_shifts": "The blank only adds HfO₂ to HfO₂, which should shift nothing, yet its vacuum step lies 0.26 ± 0.05 V from that of the stack with no layer, for an unknown cause. So the zero of these shifts is unsure by about that much, and those from the blank were mostly more negative than the measured ones. This layer's mean shift is negative from the blank and positive from the stack with no layer, so the calculation doesn't show which way it moves a threshold.", "threshold_shift_of_all_cells_V": {"mean": -0.126, "standard_error": 0.066, "cells": 125, "mean_from_the_stack_with_no_layer": 0.135}, "r2SCAN": {"vacuum_step_hafnia_less_silica_eV": 0.239, "slab_gap_eV": 3.255, "highest_filled_state_shares": {"O": 0.94, "Si": 0.01, "Hf": 0.01, "Pa": 0.03, "Ge": 0.01}, "lowest_empty_state_shares": {"O": 0.1, "Si": 0.0, "Hf": 0.0, "Pa": 0.89, "Ge": 0.0}, "threshold_shift_V": -1.824, "largest_force_left_eV_per_angstrom": 0.113, "dopants": {"Ge": {"effective_coordination_number": 4.23, "oxygen_bond_angstrom": 1.783, "share_of_its_oxygens_on_Si": 0.33, "share_of_its_oxygens_on_Hf": 0.38}, "Pa": {"effective_coordination_number": 5.17, "oxygen_bond_angstrom": 2.174, "share_of_its_oxygens_on_Si": 0.27, "share_of_its_oxygens_on_Hf": 0.36}}, "Si_O_Si_bridges": 42, "oxygens_on_one_Si": 11, "O_O_bonds": 0}, "structure_from_the_learned_potentials": {"cell_angstrom": [10.5, 10.5, 29.0], "elements": "O O Si O O O O Si O O O Si O O O Si O Si Si O O O O O O O Si O Si Si O O O Si O O Si O Si O Si O O O O Si O O Si O Si O O O O Si O O Si O O Si Si O O Si Si O Si Si O O O Hf O Hf O Hf Hf Hf Hf Hf O O O O O Hf O O O O O O O Hf O Hf O Hf O Hf O O Hf O Hf O Hf O O O Hf O O O O Hf O O O O O Hf O Hf Hf O O O Hf O Hf O O O O Hf O Hf O O O O O Pa Ge O O O O Ge O Ge O O O O O O O O Ge O Ge O Pa O Ge", "tags": "0111011001111001111101001101100101010000011001100000110001111011000011011112221212222212111212112221222111221211112221221212112112111111222221211111111111111111111111111", "positions_angstrom": [[8.967, 6.445, 8.115], [0.682, 1.504, 13.914], [3.075, 4.528, 11.027], [5.085, 6.813, 9.634], [9.405, 0.626, 8.001], [6.798, 4.201, 11.663], [9.163, 4.895, 10.248], [9.169, 3.607, 6.246], [5.308, 5.463, 5.287], [5.593, 2.443, 13.428], [9.057, 3.026, 14.709], [5.649, 0.914, 12.842], [3.637, 7.626, 13.543], [7.286, 8.563, 7.879], [1.901, 3.538, 7.528], [1.883, 0.421, 13.808], [8.932, 0.062, 10.638], [1.936, 4.316, 8.889], [9.844, 10.294, 9.351], [3.034, 9.565, 9.763], [4.008, 9.13, 7.368], [3.546, 4.833, 9.255], [6.119, 5.39, 7.72], [0.86, 5.498, 8.788], [5.85, 9.369, 10.164], [7.242, 0.736, 12.49], [3.455, 10.267, 8.363], [8.831, 2.619, 11.401], [1.888, 9.819, 10.896], [6.698, 5.622, 6.168], [3.082, 10.198, 5.206], [0.81, 0.07, 9.937], [2.336, 0.606, 7.539], [10.204, 1.989, 15.127], [7.866, 4.524, 5.821], [7.613, 6.578, 14.734], [9.377, 0.523, 6.374], [7.292, 7.122, 5.812], [1.704, 3.716, 5.925], [3.676, 7.601, 5.072], [1.979, 0.696, 5.944], [2.185, 0.216, 12.209], [9.417, 0.616, 15.56], [3.804, 6.419, 7.252], [4.608, 0.813, 8.886], [5.581, 3.884, 12.703], [6.9, 1.384, 9.96], [8.884, 2.026, 5.922], [8.414, 7.812, 8.789], [9.402, 3.874, 7.831], [4.685, 5.792, 8.443], [0.396, 0.261, 5.797], [1.907, 3.595, 10.344], [5.337, 5.015, 13.831], [2.661, 4.949, 5.362], [9.754, 5.168, 8.736], [0.123, 4.007, 5.564], [8.901, 4.91, 12.951], [8.003, 1.259, 11.165], [5.951, 7.521, 12.074], [7.634, 7.451, 10.14], [7.172, 8.71, 6.245], [8.453, 4.201, 11.58], [4.823, 0.976, 11.441], [8.358, 9.813, 5.876], [4.127, 9.036, 5.751], [3.829, 6.07, 5.669], [2.122, 2.226, 5.369], [6.095, 7.81, 10.519], [5.568, 0.468, 10.113], [5.762, 9.239, 5.579], [9.724, 8.725, 8.966], [8.852, 1.808, 18.102], [7.387, 3.174, 18.721], [3.159, 1.032, 14.587], [3.926, 9.374, 22.393], [0.424, 5.492, 23.873], [2.173, 1.537, 23.496], [3.796, 7.757, 17.362], [7.422, 4.13, 22.403], [5.472, 5.918, 19.772], [2.174, 6.789, 23.501], [9.164, 5.54, 21.921], [7.426, 7.937, 23.928], [9.162, 0.289, 21.91], [0.424, 7.935, 23.924], [10.04, 8.292, 16.068], [0.424, 4.126, 22.398], [7.472, 9.639, 20.328], [0.584, 1.472, 19.452], [7.435, 1.679, 20.16], [5.677, 8.259, 22.112], [2.071, 3.905, 18.382], [2.173, 5.539, 21.918], [0.563, 6.768, 19.557], [0.366, 8.389, 18.387], [7.421, 2.684, 23.926], [7.423, 9.376, 22.393], [9.17, 3.013, 22.109], [9.15, 5.696, 19.772], [9.173, 8.259, 22.109], [0.423, 9.374, 22.395], [7.418, 0.242, 23.867], [3.336, 1.274, 17.413], [7.382, 8.339, 18.748], [6.38, 10.113, 18.123], [9.17, 1.539, 23.495], [5.672, 3.013, 22.112], [2.376, 0.238, 19.701], [5.675, 5.541, 21.92], [9.601, 5.568, 15.827], [7.499, 4.356, 20.325], [0.19, 3.025, 18.222], [4.036, 9.682, 20.274], [3.925, 0.24, 23.866], [2.175, 3.01, 22.107], [0.424, 2.683, 23.919], [9.166, 0.519, 19.767], [5.671, 0.29, 21.908], [3.924, 7.934, 23.924], [4.292, 9.29, 16.137], [2.174, 8.26, 22.109], [7.389, 6.798, 20.072], [5.675, 6.788, 23.506], [5.496, 7.616, 18.593], [4.044, 3.127, 18.218], [5.672, 1.535, 23.496], [0.282, 4.301, 20.268], [0.56, 2.532, 16.382], [0.416, 0.242, 23.866], [5.651, 0.599, 19.791], [5.781, 2.066, 18.295], [2.08, 5.332, 19.826], [9.017, 7.036, 18.102], [4.868, 6.552, 16.032], [0.399, 9.533, 20.194], [7.421, 5.493, 23.883], [9.173, 6.79, 23.505], [3.921, 2.682, 23.926], [3.924, 4.126, 22.4], [2.171, 0.287, 21.913], [9.167, 9.621, 18.286], [3.924, 5.492, 23.875], [3.944, 4.421, 20.266], [4.238, 3.78, 16.312], [7.569, 0.034, 16.258], [2.22, 7.265, 12.637], [7.327, 9.341, 14.491], [2.2, 9.258, 18.276], [0.988, 6.876, 13.825], [2.467, 5.829, 11.642], [5.396, 4.866, 15.639], [1.891, 7.365, 16.608], [1.045, 7.961, 15.194], [7.048, 4.244, 15.808], [9.106, 4.33, 18.293], [4.287, 3.843, 11.699], [7.384, 8.237, 16.684], [3.402, 6.55, 18.986], [1.511, 8.337, 11.451], [5.762, 4.6, 18.358], [5.083, 10.083, 13.537], [8.672, 7.071, 16.152], [3.804, 1.687, 19.85], [8.483, 4.737, 14.717], [1.51, 9.497, 14.503], [5.692, 8.103, 14.131], [5.781, 1.011, 15.749], [4.088, 0.568, 15.998]]}, "structure_after_r2SCAN": {"cell_angstrom": [10.5, 10.5, 29.0], "elements": "O O Si O O O O Si O O O Si O O O Si O Si Si O O O O O O O Si O Si Si O O O Si O O Si O Si O Si O O O O Si O O Si O Si O O O O Si O O Si O O Si Si O O Si Si O Si Si O O O Hf O Hf O Hf Hf Hf Hf Hf O O O O O Hf O O O O O O O Hf O Hf O Hf O Hf O O Hf O Hf O Hf O O O Hf O O O O Hf O O O O O Hf O Hf Hf O O O Hf O Hf O O O O Hf O Hf O O O O O Pa Ge O O O O Ge O Ge O O O O O O O O Ge O Ge O Pa O Ge", "tags": "0111011001111001111101001101100101010000011001100000110001111011000011011112221212222212111212112221222111221211112221221212112112111111222221211111111111111111111111111", "positions_angstrom": [[8.967, 6.445, 8.115], [0.786, 1.48, 13.791], [3.08, 4.47, 11.026], [5.083, 6.816, 9.628], [9.405, 0.626, 8.001], [6.781, 4.151, 11.601], [9.147, 4.896, 10.216], [9.169, 3.607, 6.246], [5.308, 5.463, 5.287], [5.624, 2.418, 13.417], [9.221, 3.089, 14.5], [5.691, 0.886, 12.844], [3.667, 7.651, 13.469], [7.286, 8.563, 7.879], [1.901, 3.538, 7.528], [1.976, 0.385, 13.767], [8.953, 0.059, 10.625], [1.941, 4.321, 8.886], [9.862, 10.288, 9.343], [3.04, 9.528, 9.734], [4.008, 9.13, 7.368], [3.557, 4.821, 9.241], [6.119, 5.39, 7.72], [0.86, 5.498, 8.788], [5.853, 9.359, 10.145], [7.278, 0.743, 12.459], [3.455, 10.267, 8.363], [8.85, 2.623, 11.345], [1.905, 9.774, 10.871], [6.698, 5.622, 6.168], [3.082, 10.198, 5.206], [0.83, 0.05, 9.924], [2.336, 0.606, 7.539], [10.274, 1.988, 14.965], [7.866, 4.524, 5.821], [7.687, 6.567, 14.66], [9.377, 0.523, 6.374], [7.292, 7.122, 5.812], [1.704, 3.716, 5.925], [3.676, 7.601, 5.072], [1.979, 0.696, 5.944], [2.276, 0.138, 12.175], [9.393, 0.659, 15.344], [3.804, 6.419, 7.252], [4.608, 0.813, 8.886], [5.586, 3.844, 12.671], [6.918, 1.366, 9.927], [8.884, 2.026, 5.922], [8.414, 7.812, 8.789], [9.402, 3.874, 7.831], [4.685, 5.792, 8.443], [0.396, 0.261, 5.797], [1.913, 3.563, 10.317], [5.347, 4.999, 13.772], [2.661, 4.949, 5.362], [9.754, 5.168, 8.736], [0.123, 4.007, 5.564], [8.878, 4.974, 12.845], [8.024, 1.26, 11.132], [5.968, 7.516, 12.07], [7.638, 7.446, 10.135], [7.172, 8.71, 6.245], [8.435, 4.194, 11.525], [4.863, 0.968, 11.438], [8.358, 9.813, 5.876], [4.127, 9.036, 5.751], [3.829, 6.07, 5.669], [2.122, 2.226, 5.369], [6.098, 7.803, 10.515], [5.582, 0.459, 10.103], [5.762, 9.239, 5.579], [9.725, 8.724, 8.95], [8.977, 1.659, 17.978], [7.54, 3.04, 18.627], [3.252, 0.998, 14.546], [4.091, 9.217, 22.284], [0.589, 5.336, 23.764], [2.338, 1.381, 23.388], [3.894, 7.72, 17.365], [7.586, 3.973, 22.294], [5.62, 5.775, 19.667], [2.339, 6.633, 23.392], [9.329, 5.384, 21.813], [7.591, 7.781, 23.819], [9.327, 0.133, 21.801], [0.589, 7.779, 23.815], [10.119, 8.262, 15.97], [0.588, 3.97, 22.29], [7.638, 9.504, 20.231], [0.727, 1.33, 19.333], [7.602, 1.548, 20.065], [5.842, 8.103, 22.004], [2.206, 3.77, 18.274], [2.338, 5.382, 21.809], [0.715, 6.623, 19.432], [0.507, 8.263, 18.291], [7.586, 2.528, 23.817], [7.588, 9.219, 22.284], [9.335, 2.857, 22.001], [9.304, 5.557, 19.666], [9.338, 8.103, 22.0], [0.588, 9.218, 22.286], [7.583, 0.086, 23.759], [3.477, 1.16, 17.346], [7.512, 8.201, 18.69], [6.502, 10.002, 18.058], [9.334, 1.382, 23.387], [5.837, 2.856, 22.003], [2.534, 0.127, 19.62], [5.84, 5.385, 21.811], [9.69, 5.536, 15.717], [7.655, 4.216, 20.216], [0.335, 2.894, 18.118], [4.201, 9.549, 20.151], [4.09, 0.083, 23.757], [2.34, 2.854, 21.998], [0.589, 2.526, 23.81], [9.316, 0.382, 19.668], [5.836, 0.134, 21.799], [4.089, 7.778, 23.815], [4.424, 9.203, 16.042], [2.339, 8.104, 22.0], [7.54, 6.652, 19.982], [5.84, 6.632, 23.397], [5.636, 7.491, 18.51], [4.185, 3.016, 18.142], [5.836, 1.379, 23.387], [0.432, 4.158, 20.157], [0.626, 2.446, 16.255], [0.58, 0.086, 23.757], [5.791, 0.487, 19.715], [5.911, 1.964, 18.244], [2.223, 5.19, 19.722], [9.153, 6.932, 18.015], [4.941, 6.508, 15.959], [0.54, 9.383, 20.077], [7.585, 5.336, 23.775], [9.337, 6.634, 23.396], [4.085, 2.526, 23.817], [4.089, 3.97, 22.291], [2.336, 0.131, 21.804], [9.294, 9.512, 18.174], [4.088, 5.336, 23.766], [4.103, 4.268, 20.131], [4.343, 3.699, 16.24], [7.71, -0.064, 16.255], [2.259, 7.241, 12.584], [7.319, 9.315, 14.483], [2.372, 9.128, 18.208], [1.036, 6.848, 13.773], [2.504, 5.794, 11.603], [5.468, 4.821, 15.58], [1.966, 7.309, 16.56], [1.14, 7.927, 15.14], [7.13, 4.205, 15.666], [9.261, 4.201, 18.178], [4.278, 3.756, 11.683], [7.508, 8.177, 16.626], [3.542, 6.425, 18.907], [1.515, 8.288, 11.393], [5.936, 4.502, 18.23], [5.146, 10.032, 13.496], [8.779, 7.025, 16.065], [3.942, 1.564, 19.782], [8.541, 4.75, 14.606], [1.58, 9.487, 14.495], [5.737, 8.046, 14.13], [5.924, 0.946, 15.702], [4.233, 0.492, 15.915]]}, "run_times": ["melt and quench of 2 cells with the learned potential PET-MAD, 64 runs (169 atoms): 3,075 to 6,263 s each on 4 vCPUs (AMD EPYC, Intel Xeon).", "r²SCAN relaxation, 128 runs (169 atoms): 196 to 2,552 s each on 16 vCPUs (AMD EPYC, Intel Xeon).", "HSE06 single point, 4 runs (169 atoms): 433 to 587 s each on 16 vCPUs (AMD EPYC)."]}